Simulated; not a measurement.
{"series": "Cr through monolayer 1H-WSe₂ with no defect, under biaxial tension", "what_changes": "the strain", "about": "These values are gathered from the members' own records, and the series may have further members that aren't given here. A pair of members is compared in the methods that have both. The methods disagree on it if two put it in opposite orders, each by more than any stated margin, and it's otherwise too close to tell if one is within that margin. Signs are counted likewise. A percentage is null where the mean size is within the margin. Agreement between methods doesn't show that they're right.", "quantities": [{"quantity": "the barrier for one neutral atom to pass through, from where it lands on the upper face (0 where it falls into the opening; a low one can hide a deep trap, as it leaves out the energy to get away), in eV", "methods_and_checks": ["Plane-wave PAW DFT in our DFT code, on a neutral, free-standing sheet. r²SCAN+rVV10 (in TaS₂ and NbS₂, rev-vdW-DF2) relaxed the minima and paths, which the learned potential PET-MAD-S 1.6 proposed, and the other functionals are single points at its structures. The barriers are unchecked, as we found no measured one for a metal's passage through a known opening. Against related measurements, mostly on supported sheets or bulk crystals, r²SCAN+rVV10 missed two of our marks. Taking a top under the free atom's energy plus 0.3 eV as passable, it gave 4 of 5 reported outcomes (3 of them inferred with DFT's help), but not the only one that was blocked, Au at bilayer silica. For K on graphene it gave a binding 46% (0.46 eV) stronger, and a height just over 7% lower, than those on graphite, against marks of 25% and 7%. It met our marks on 6 bond lengths in graphene's holes (1.2% off on average; 4 are EXAFS fits of N-doped carbon powders) and on adatoms' sites and magnetism (5 of 6 right, but not Co's site). The search can miss a lower path or minimum. A second one, with other random starts and twice the effort, moved 5 of 58 random cases' barriers by over 0.1 eV: one down by 0.4 eV (53%), and four up by 8 to 14%. Another learned potential led DFT to a barrier over 0.1 eV lower in 2 of 27 (by 4 to 5%), and to such a deeper minimum in 1 of 28 (by 7% of its binding). Cells about twice as large moved 10 barriers by 0.05 eV on average (1.5% of their mean, but 45% of the smallest), and their binding energies by up to 7%, though the cases that depend most on the k-mesh weren't among them. In 4 cases VASP, on the same structures, differed by up to 0.02 eV in the barrier (at most 8%) and up to 0.13 eV in the binding energy (29% of that one)."], "members": [{"member": "0%", "note": "In r²SCAN+rVV10 the cell's moment is 6 μB at the upper landing and 2 at the top, so the barrier assumes that the spin changes freely on the way.", "r²SCAN+rVV10": 2.48, "HSE06+rVV10": 2.86, "rev-vdW-DF2": 1.99, "RPBE": 2.28}, {"member": "2%", "note": "In r²SCAN+rVV10 the cell's moment is 6 μB at the upper landing and 2 at the top, so the barrier assumes that the spin changes freely on the way.", "r²SCAN+rVV10": 1.46, "HSE06+rVV10": 2.06, "rev-vdW-DF2": 0.79, "RPBE": 1.18}, {"member": "4%", "note": "The top is a crossing of two electronic states, and not a smooth saddle. Other functionals would put that crossing elsewhere, so their single points there are probably too low.", "r²SCAN+rVV10": 0.87, "HSE06+rVV10": 1.14, "rev-vdW-DF2": 0.37, "RPBE": 0.55}, {"member": "6%", "note": "A trap lies on the path, out of which the atom has to climb about 1.2 eV in r²SCAN+rVV10, more than the barrier from above. The top is a crossing of two electronic states, and not a smooth saddle. Other functionals would put that crossing elsewhere, so their single points there are probably too low.", "r²SCAN+rVV10": 0.87, "HSE06+rVV10": 1.08, "rev-vdW-DF2": 0.4, "RPBE": 0.62}], "agreement": {"margin": 0.1, "all methods": {"on_each_member's_sign": {"agree": 4, "disagree": 0}, "on_each_pair's_order": {"agree": 5, "disagree": 0, "too_close_to_tell": 1}}, "HSE06+rVV10 against r²SCAN+rVV10": {"on_each_member's_sign": {"agree": 4, "disagree": 0}, "on_each_pair's_order": {"agree": 5, "disagree": 0, "too_close_to_tell": 1}, "mean_difference": 0.365, "mean_absolute_difference_as_percent_of_the_mean_size": 25.7, "mean_absolute_difference_in_changes_between_members_as_percent_of_their_mean_size": 23.6}, "rev-vdW-DF2 against r²SCAN+rVV10": {"on_each_member's_sign": {"agree": 4, "disagree": 0}, "on_each_pair's_order": {"agree": 5, "disagree": 0, "too_close_to_tell": 1}, "mean_difference": -0.532, "mean_absolute_difference_as_percent_of_the_mean_size": 37.5, "mean_absolute_difference_in_changes_between_members_as_percent_of_their_mean_size": 11.3}, "RPBE against r²SCAN+rVV10": {"on_each_member's_sign": {"agree": 4, "disagree": 0}, "on_each_pair's_order": {"agree": 5, "disagree": 0, "too_close_to_tell": 1}, "mean_difference": -0.263, "mean_absolute_difference_as_percent_of_the_mean_size": 18.5, "mean_absolute_difference_in_changes_between_members_as_percent_of_their_mean_size": 7.2}}}, {"quantity": "the atom's binding energy in the deepest minimum that was found at the opening with the sheet's atoms in their places, from the free atom (positive where it binds), in eV", "methods_and_checks": ["Plane-wave PAW DFT in our DFT code, on a neutral, free-standing sheet. r²SCAN+rVV10 (in TaS₂ and NbS₂, rev-vdW-DF2) relaxed the minima and paths, which the learned potential PET-MAD-S 1.6 proposed, and the other functionals are single points at its structures. The barriers are unchecked, as we found no measured one for a metal's passage through a known opening. Against related measurements, mostly on supported sheets or bulk crystals, r²SCAN+rVV10 missed two of our marks. Taking a top under the free atom's energy plus 0.3 eV as passable, it gave 4 of 5 reported outcomes (3 of them inferred with DFT's help), but not the only one that was blocked, Au at bilayer silica. For K on graphene it gave a binding 46% (0.46 eV) stronger, and a height just over 7% lower, than those on graphite, against marks of 25% and 7%. It met our marks on 6 bond lengths in graphene's holes (1.2% off on average; 4 are EXAFS fits of N-doped carbon powders) and on adatoms' sites and magnetism (5 of 6 right, but not Co's site). The search can miss a lower path or minimum. A second one, with other random starts and twice the effort, moved 5 of 58 random cases' barriers by over 0.1 eV: one down by 0.4 eV (53%), and four up by 8 to 14%. Another learned potential led DFT to a barrier over 0.1 eV lower in 2 of 27 (by 4 to 5%), and to such a deeper minimum in 1 of 28 (by 7% of its binding). Cells about twice as large moved 10 barriers by 0.05 eV on average (1.5% of their mean, but 45% of the smallest), and their binding energies by up to 7%, though the cases that depend most on the k-mesh weren't among them. In 4 cases VASP, on the same structures, differed by up to 0.02 eV in the barrier (at most 8%) and up to 0.13 eV in the binding energy (29% of that one)."], "members": [{"member": "0%", "r²SCAN+rVV10": 0.89, "HSE06+rVV10": 0.75, "rev-vdW-DF2": 0.89, "RPBE": 0.41}, {"member": "2%", "r²SCAN+rVV10": 0.93, "HSE06+rVV10": 0.8, "rev-vdW-DF2": 0.93, "RPBE": 0.44}, {"member": "4%", "note": "The top is a crossing of two electronic states, and not a smooth saddle. Other functionals would put that crossing elsewhere, so their single points there are probably too low.", "r²SCAN+rVV10": 1.17, "HSE06+rVV10": 0.71, "rev-vdW-DF2": 1.76, "RPBE": 0.8}, {"member": "6%", "note": "The top is a crossing of two electronic states, and not a smooth saddle. Other functionals would put that crossing elsewhere, so their single points there are probably too low.", "r²SCAN+rVV10": 1.8, "HSE06+rVV10": 1.41, "rev-vdW-DF2": 2.33, "RPBE": 1.4}], "agreement": {"margin": 0.1, "all methods": {"on_each_member's_sign": {"agree": 4, "disagree": 0}, "on_each_pair's_order": {"agree": 3, "disagree": 0, "too_close_to_tell": 3}}, "HSE06+rVV10 against r²SCAN+rVV10": {"on_each_member's_sign": {"agree": 4, "disagree": 0}, "on_each_pair's_order": {"agree": 3, "disagree": 0, "too_close_to_tell": 3}, "mean_difference": -0.28, "mean_absolute_difference_as_percent_of_the_mean_size": 23.4, "mean_absolute_difference_in_changes_between_members_as_percent_of_their_mean_size": 41.8}, "rev-vdW-DF2 against r²SCAN+rVV10": {"on_each_member's_sign": {"agree": 4, "disagree": 0}, "on_each_pair's_order": {"agree": 5, "disagree": 0, "too_close_to_tell": 1}, "mean_difference": 0.28, "mean_absolute_difference_as_percent_of_the_mean_size": 23.4, "mean_absolute_difference_in_changes_between_members_as_percent_of_their_mean_size": 77.4}, "RPBE against r²SCAN+rVV10": {"on_each_member's_sign": {"agree": 4, "disagree": 0}, "on_each_pair's_order": {"agree": 5, "disagree": 0, "too_close_to_tell": 1}, "mean_difference": -0.435, "mean_absolute_difference_as_percent_of_the_mean_size": 36.3, "mean_absolute_difference_in_changes_between_members_as_percent_of_their_mean_size": 14.8}}}]}